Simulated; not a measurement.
{"formula": "AgCdF6", "space_group": "P-1", "property": "relaxed structure and formation energy", "method": {"name": "r²SCAN", "program": "dft", "known_error": "On oxides and halides in our tests, it missed measured formation enthalpies by 0.07 eV per atom and volumes by 1% on average. Its competing phases and elements may have used any of our builds. Put on one zero, their energies agreed within 0.13 meV per atom in nine of ten, but about one magnetic run in fifty ended in another state."}, "notes": ["A learned potential took the relaxation's first steps, and DFT finished it. No distortion of lower symmetry was looked for, except any that an order of spins or orbitals brings, so the crystal may be unstable against one.", "The hull is built from a list of measured and predicted phases of these elements, in the same method. Most of those were relaxed by a learned potential and then loosely by DFT, which in a few left the potential's cell as it was.", "In our tests the cohesive energies of 22 transition metals missed by 0.4 eV per atom on average, and a compound carries its elements' errors in proportion.", "A label such as F1 counts that element's sites, in the structure's order.", "The formation energy is relative to fcc Ag, hcp Cd and F₂ molecules.", "Our list of phases has no other structure of this formula, so none was compared.", "Its gap is called direct or indirect in the zone of the magnetic cell, which is twice as large as the crystal's primitive cell and folds its bands.", "r²SCAN can choose the wrong magnetic order, or give one to a crystal that really has none."], "caution": "Some of these results are doubtful; see the notes after them.", "values": {"formation_energy_eV_per_atom": -1.515, "energy_above_hull_meV_per_atom": 29, "cohesive_energy_eV_per_atom": 2.67, "band_gap_eV": 0.52, "gap_is_direct": false, "least_direct_gap_eV": 0.63, "density_g_per_cm3": 4.93, "volume_Å3_per_atom": 14.09, "magnetic_order": "antiferromagnetic", "kind_of_order_is_decided_in_this_method": true, "net_moment_μB_per_formula_unit": 0.0, "dimensions_of_bonding": 3, "is_polar": false, "nearest_neighbours_Å": {"Ag–F": 1.93, "Cd–F": 2.14}, "neighbours": {"Ag": "6 F (4 at 1.93 and 2 at 2.09 Å) [AgF₆ octahedron]", "Cd": "6 F (2 at 2.14 and 4 at 2.25 Å) [CdF₆ octahedron]", "F1": "1 Ag at 1.93 Å and 1 Cd at 2.25 Å (Ag–F–Cd 134°)", "F2": "1 Ag at 2.09 Å and 1 Cd at 2.14 Å (Ag–F–Cd 134°)", "F3": "1 Ag at 1.93 Å and 1 Cd at 2.25 Å (Ag–F–Cd 133°)"}, "shortest_distances_of_other_pairs_Å": {"Ag–Cd": 3.84}, "lowest_mixture_of_other_formulas": [{"formula": "Ag2CdF8", "space_group": "P4/mcc", "share_of_atoms": 0.688, "formation_energy_eV_per_atom": -1.556, "structure_is_by_analogy": true}, {"formula": "CdF2", "space_group": "Fm-3m", "share_of_atoms": 0.188, "formation_energy_eV_per_atom": -2.495, "structure_is_from": "the Materials Project"}, {"formula": "F2", "space_group": "C2/c", "share_of_atoms": 0.125, "formation_energy_eV_per_atom": -0.048, "structure_is_from": "the Materials Project"}], "energy_above_that_mixture_meV_per_atom": 29}, "structure": {"cell": {"a": 5.009, "b": 5.172, "c": 5.686, "alpha": 65.5, "beta": 63.89, "gamma": 61.99}, "sites": [["Ag", "1a", 0, 0, 0], ["Cd", "1h", 0.5, 0.5, 0.5], ["F", "2i", 0.0647, 0.7776, 0.7666], ["F", "2i", 0.2338, 0.5989, 0.2448], ["F", "2i", 0.39, 0.0748, 0.7664]], "relaxed_in": "r²SCAN", "before_relaxation": {"source": "a calculated one from the Alexandria database", "space_group": "P-1", "cell": {"a": 5.244, "b": 5.318, "c": 5.797, "alpha": 64.43, "beta": 63.53, "gamma": 61.39}, "sites": [["Ag", "1a", 0, 0, 0], ["Cd", "1h", 0.5, 0.5, 0.5], ["F", "2i", 0.079, 0.7734, 0.7627], ["F", "2i", 0.236, 0.607, 0.2458], ["F", "2i", 0.3809, 0.0855, 0.7655]]}}, "notes_on_the_results": {"notes": ["Through its 6 F, Ag shares corners with 6 Cd. Through its 6 F, Cd shares corners with 6 Ag.", "Without a U, the gap in r²SCAN of a compound with moments on an open d shell can be several times too narrow."]}, "run_times": {"relaxation_and_ground_state": ["The learned potential PET-MAD, first guess at the structure, which DFT may not use (8 atoms): 12 s on 4 vCPUs (AMD EPYC).", "r²SCAN single point, 4 runs (8 atoms): from 13 s (180 k-points, light settings) to 37 s (392 k-points, spin-polarised) on 4 vCPUs, summing to 94 s.", "r²SCAN single point, 12 runs (spin-polarised): from 4 s (8 atoms, 180 k-points, light settings) to 19 s (16 atoms, 192 k-points) on 16 vCPUs, summing to 96 s.", "r²SCAN relaxation (8 atoms, 7×7×7 k-mesh, spin-polarised, 11 steps): 6 s on one H100 GPU.", "r²SCAN relaxation (16 atoms, 192 k-points, spin-polarised, 3 steps): 22 s on 16 vCPUs (AMD EPYC).", "r²SCAN single point with band energies (16 atoms, 192 k-points, bands at 324 k-points, spin-polarised): 4 s on one H100 GPU.", "r²SCAN single point with band energies, 2 runs (16 atoms, 192 k-points, spin-polarised): 38 s (bands at 45 k-points) and 1.7 min (bands at 68 k-points) on 4 vCPUs (Intel Xeon).", "Together these used 48 vCPU-minutes and 10 s of an H100."]}}